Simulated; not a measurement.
{"formula": "Ti3AlC2", "space_group": "P6_3/mmc", "property": "Seebeck coefficient against doping and temperature", "of": {"carriers": "holes"}, "method": {"name": "Boltzmann equation at a constant relaxation time, on HSE06's bands with spin–orbit coupling, as our own script fitted them to its levels and r²SCAN's", "program": "The DFT code and BoltzTraP2 26.3.1", "known_error": "In our tests on five undoped semimetals at 300 K, it had the wrong sign in two, and missed the measured coefficients by 8 to 79 μV/K, while it gave another, Fe₂VAl, a false gap of about 1 eV. In later tests with the DFT code on ScAs and WSi₂, whose bands overlap by over 1 eV, it had the right signs, and missed their small coefficients by up to 7 μV/K. Our only test on a doped crystal whose bands overlap by over 0.1 eV in r²SCAN was Cu₃SbSe₄, which is really a semiconductor, and there it missed measured coefficients by up to 370 μV/K. Our checks add no k-points between the lines that a note describes, so a value can occasionally be off by several times what they show, above all where many bands cross near an edge, as in a supercell."}, "notes": ["Each mass is that of one parabolic band with as many holes and the same conductivity or Seebeck coefficient. Those are of the holes alone, and count the undoped crystal's own among them.", "The values without an axis are for grains of all orientations side by side.", "While one sign of carrier conducts, the coefficient depends on how the relaxation time changes with energy, and not on its length. The second set of values has scattering in proportion to the density of states, which in doped crystals missed measurements by more, nearly always falling short, and sometimes had the wrong sign. Among undoped semimetals it had the measured sign in CoSi, NbP, NbAs, TaAs and ScAs, but on r²SCAN's bands not in Fe₂VAl.", "Doping only moves the Fermi level in the static crystal's bands, which is crude at 10²¹ per cm³. Phonon drag and polarons are left out, and whether the crystal can be so doped or so heated isn't calculated."], "caution": "Some of these results are doubtful; see the notes after them.", "values": {"net_doping_per_cm3": [1e+18, 1e+19, 1e+20, 1e+21], "seebeck_coefficient_microvolt_per_K": {"300 K": [8, 8, 9, 10], "600 K": [11, 11, 12, 15], "900 K": [12, 12, 13, 16]}, "seebeck_coefficient_with_scattering_by_density_of_states_microvolt_per_K": {"300 K": [6, 6, 6, 13], "600 K": [12, 12, 13, 16], "900 K": [14, 14, 15, 16]}, "seebeck_coefficient_by_axis_microvolt_per_K": {"a": {"300 K": [10, 10, 10, 11], "600 K": [13, 13, 13, 16], "900 K": [15, 15, 15, 17]}, "c": {"300 K": [-6, -6, -5, 2], "600 K": [-11, -11, -10, 2], "900 K": [-17, -17, -16, -5]}}, "conductivity_over_relaxation_time_1e18_per_ohm_m_s": {"300 K": [260, 260, 260, 280], "600 K": [270, 270, 270, 290], "900 K": [280, 280, 280, 290]}, "conductivity_over_relaxation_time_by_axis_1e18_per_ohm_m_s": {"a": {"300 K": [360, 360, 360, 390], "600 K": [370, 370, 370, 390], "900 K": [380, 380, 380, 400]}, "c": {"300 K": [65, 65, 65, 64], "600 K": [69, 69, 69, 68], "900 K": [75, 75, 74, 73]}}, "undoped_seebeck_coefficient_microvolt_per_K": {"300 K": 8, "600 K": 11, "900 K": 12}, "undoped_seebeck_coefficient_with_scattering_by_density_of_states_microvolt_per_K": {"300 K": 6, "600 K": 12, "900 K": 14}, "undoped_seebeck_coefficient_by_axis_microvolt_per_K": {"a": {"300 K": 10, "600 K": 13, "900 K": 15}, "c": {"300 K": -6, "600 K": -11, "900 K": -17}}, "undoped_conductivity_over_relaxation_time_1e18_per_ohm_m_s": {"300 K": 260, "600 K": 270, "900 K": 280}, "undoped_conductivity_over_relaxation_time_by_axis_1e18_per_ohm_m_s": {"a": {"300 K": 360, "600 K": 370, "900 K": 380}, "c": {"300 K": 65, "600 K": 69, "900 K": 75}}, "undoped_carriers_of_each_sign_per_cm3": {"300 K": 7.8e+21, "600 K": 7.9e+21, "900 K": 8e+21}, "fermi_level_below_the_valence_band_top_eV": {"300 K": [1.1, 1.1, 1.1, 1.15], "600 K": [1.1, 1.1, 1.1, 1.15], "900 K": [1.1, 1.1, 1.1, 1.15]}, "conductivity_mass_in_electron_masses": {"300 K": [1.5, 1.5, 1.5, 1.4], "600 K": [1.5, 1.5, 1.5, 1.5], "900 K": [1.5, 1.5, 1.5, 1.5]}, "seebeck_mass_in_electron_masses": {"300 K": [2.1, 2.1, 2.0, 1.8], "600 K": [1.7, 1.7, 1.7, 1.6], "900 K": [1.4, 1.4, 1.4, 1.3]}, "highest_power_factor_over_relaxation_time_1e10_W_per_m_K2_s": {"300 K": 3.0, "600 K": 6.2, "900 K": 7.1}, "doping_at_that_power_factor_per_cm3": {"300 K": 1e+21, "600 K": 1e+21, "900 K": 1e+21}, "seebeck_coefficient_at_that_power_factor_microvolt_per_K": {"300 K": 10, "600 K": 15, "900 K": 16}, "overlap_of_these_bands_eV": 2.46}, "structure": {"cell": {"a": 3.069, "c": 18.631}, "sites": [["Ti", "2a", 0, 0, 0], ["Ti", "4f", "1/3", "2/3", 0.1271], ["Al", "2b", 0, 0, 0.25], ["C", "4f", "1/3", "2/3", 0.5694]], "relaxed_in": "r²SCAN", "starting_structure": "a calculated one from the Materials Project"}, "ground_state": {"method": "r²SCAN", "program": "dft", "energy_above_hull_meV_per_atom": 0, "magnetic_order": "none"}, "notes_on_the_results": {"notes": ["The bands are r²SCAN's, corrected by a fit to HSE06's own levels at 51 k-points. Near the edges the fit misses a point that is left out of it by about 20 meV, on average.", "The bands have an overlap of 2.46 eV, against an overlap of 1.89 eV in r²SCAN with spin–orbit coupling. A narrow gap or an overlap can change much with the method, and these results with it.", "The sums count the calculated bands' states within 1.2 eV of the band edges, with BoltzTraP2's limit on the Fermi function's argument (fd._FD_XMAX) set to 60. For the second set, our script finds the mean squared velocity at each energy in bins of 0.005 meV, on up to eight randomly shifted k-meshes.", "BoltzTraP2 interpolated the bands from 1,845 k-points that symmetry leaves distinct, and misses further points in and around the overlap by about 3 meV. The crystal's lattice planes lie up to 18.6 Å apart, so each k-point near a band edge was put on a line of 16 across the zone, at right angles to those planes. As a check, the sums were repeated with lines of half as many, and with a Fourier series that is smoother from one line to the next, and on a coarser mesh of the interpolated bands, each time with other random shifts. That changes the given tables of Seebeck coefficients and conductivities by 4% or less, with a coefficient's size taken as at least 86 μV/K and at most 500.", "If the real crystal has a gap, even HSE06 may leave it too narrow or closed, since the structure was relaxed without one, which can move the bonds that set it.", "The undoped crystal's own electrons and holes change the coefficient by 10 μV/K or more up to 10²¹ per cm³ at 300 K, up to 10²¹ at 600 K and up to 10²¹ at 900 K, and the second set's often at heavier doping and lower temperature too. Those values hang on the overlap, and on giving electrons and holes the same relaxation time.", "The undoped values hang on the overlap, and the coefficient above all on the assumption that electrons and holes have the same relaxation time.", "The highest power factor is sought among the dopings of 10¹⁷ to 10²¹ per cm³ that give the coefficient the carriers' own sign, and leave the Fermi level within 0.5 eV of the overlap. At 300, 600 and 900 K it is still rising at one of those limits. At 300, 600 and 900 K its coefficient is under 100 μV/K in size, so the carriers' own conduction of heat would leave a poor thermoelectric."]}, "run_times": {"this_property": ["r²SCAN+SOC single point with band energies, 19 runs (12 atoms, 588 k-points): from 15 s (bands at 7 k-points) to 78 s (bands at 129 k-points) on 16 vCPUs, summing to 11 min.", "Gaussian-process model of a hybrid's correction to the bands, 4 runs: 1 to 2 s each on 4 vCPUs (Intel Xeon), summing to 5 s.", "HSE06+SOC single point with band energies, 3 runs (12 atoms, 36 k-points, light settings): from 5.1 min (bands at 18 k-points) to 5.7 min (bands at 13 k-points) on 16 vCPUs (AMD EPYC), summing to 16 min.", "BoltzTraP2, band interpolation and Boltzmann transport, 4 runs (12 atoms, 21 bands): from 1.8 min (1,409 irreducible k-points) to 2.8 min (1,845 irreducible k-points) on 4 vCPUs (AMD EPYC), summing to 9.8 min.", "Together these used 8.0 vCPU-hours."]}}